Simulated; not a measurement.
{"formula": "C13H20O7", "space_group": "P2_1", "property": "Bader charges", "method": {"name": "r²SCAN+rVV10, with Bader's analysis of the density", "program": "our DFT code", "known_error": "In our tests on over 100 crystals, our DFT code's and VASP's mean charges of an element differed by 0.01 e in the median, and by about 0.3 e at most, in perchlorates, where our DFT code's match a calculation with all the electrons."}, "notes": ["Sites are numbered by element in the order of the structure's list, and are given only where an element's atoms differ by 0.05 e or more.", "A Bader charge is not an oxidation state: in a salt it's usually smaller, and in an alloy it also counts how the atoms share the space.", "Our own script averages the atoms' charges, and gives any maximum of the density on a bond between two like atoms of a non-metal or metalloid to those atoms.", "The remaining notes are on the crystal's structure and ground state.", "In a crystal of molecules, the gap in r²SCAN+rVV10 was typically 35 to 45% narrower than by G₀W₀ in our tests."], "values": {"mean_charges_e": {"C": 0.53, "H": 0.06, "O": -1.14}, "charges_of_unlike_sites_e": {"C1": 0.47, "C2": 1.07, "C3": 0.46, "C4": 0.46, "C5": 0.04, "C6": 0.45, "C7": 0.46, "C8": -0.02, "C9": 0.99, "C10": 1.63, "C11": 1.03, "C12": -0.08, "C13": -0.09, "H1": 0.04, "H2": 0.03, "H3": 0.04, "H4": 0.01, "H5": 0.05, "H6": 0.03, "H7": 0.08, "H8": 0.08, "H9": 0.02, "H10": 0.04, "H11": 0.04, "H12": 0.02, "H13": 0.06, "H14": 0.08, "H15": 0.03, "H16": 0.04, "H17": 0.12, "H18": 0.08, "H19": 0.1, "H20": 0.14, "O1": -1.15, "O2": -1.12, "O3": -1.13, "O4": -1.13, "O5": -1.1, "O6": -1.25, "O7": -1.13}, "mean_basin_volumes_Å3": {"C": 7.7, "H": 6.3, "O": 14.5}}, "structure": {"cell": {"a": 7.497, "b": 9.901, "c": 9.104, "beta": 103.03}, "sites": [["C", "2a", 0.0378, 0, 0.2427], ["C", "2a", 0.0435, 0.6775, 0.6126], ["C", "2a", 0.1275, 0.5458, 0.207], ["C", "2a", 0.1935, 0.2927, 0.5524], ["C", "2a", 0.2455, 0.6948, 0.6873], ["C", "2a", 0.2591, 0.2159, -0.0023], ["C", "2a", 0.2726, 0.8065, 0.8074], ["C", "2a", 0.3545, 0.7454, 0.5761], ["C", "2a", 0.3588, 0.695, 0.1732], ["C", "2a", 0.3758, 0.8944, 0.6069], ["C", "2a", 0.4234, 0.7742, 0.9465], ["C", "2a", 0.421, 0.8388, 0.191], ["C", "2a", 0.4563, 0.8838, 0.0635], ["H", "2a", -0.0021, 0.5467, 0.2419], ["H", "2a", 0.0269, 0.6005, 0.5224], ["H", "2a", 0.0796, 0.9348, 0.3416], ["H", "2a", 0.1044, 0.4775, 0.8132], ["H", "2a", 0.1245, 0.9796, 0.1644], ["H", "2a", 0.1099, 0.495, 0.0978], ["H", "2a", 0.1469, 0.8291, 0.8438], ["H", "2a", 0.1558, 0.1873, 0.0586], ["H", "2a", 0.174, 0.2522, 0.6598], ["H", "2a", 0.2296, 0.4912, 0.2909], ["H", "2a", 0.2493, 0.3945, 0.5694], ["H", "2a", 0.2142, 0.307, 0.9322], ["H", "2a", 0.2881, 0.2278, 0.5099], ["H", "2a", 0.2871, 0.7287, 0.4581], ["H", "2a", 0.2786, 0.1349, 0.9209], ["H", "2a", 0.2986, 0.5993, 0.7386], ["H", "2a", 0.4309, 0.8939, 0.2955], ["H", "2a", 0.449, 0.6241, 0.2481], ["H", "2a", 0.4906, 0.7004, 0.5965], ["H", "2a", 0.504, 0.983, 0.0402], ["O", "2a", 0.0222, 0.3022, 0.4465], ["O", "2a", 0.0602, 0.1384, 0.2829], ["O", "2a", 0.181, 0.6834, 0.1966], ["O", "2a", 0.3238, 0.9262, 0.7356], ["O", "2a", 0.3636, 0.6613, 0.0209], ["O", "2a", 0.4313, 0.9802, 0.5342], ["O", "2a", 0.4228, 0.2396, 0.1092]], "relaxed_in": "r²SCAN+rVV10", "starting_structure": "a measured one from the Crystallography Open Database"}, "ground_state": {"method": "r²SCAN+rVV10", "program": "our DFT code", "energy_above_hull_meV_per_atom": 240, "magnetic_order": "none"}, "notes_on_the_results": {"notes": ["The remaining notes are on the crystal's structure and ground state.", "Its volume ends 6% smaller than in the measured structure from which it began. The calculation leaves out thermal and zero-point expansion."]}, "run_times": {"this_property": ["Our DFT code, r²SCAN+rVV10 single point with Bader charges (80 atoms, 60 k-points): 50 s on 16 vCPUs (AMD EPYC)."]}}